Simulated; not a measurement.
{"formula": "ScWO4", "space_group": "Cmmm", "property": "infrared spectrum", "method": {"name": "r²SCAN+U (U = 3 eV on W), from the harmonic vibrations at Γ and the Born charges, with those charges from Berry phases, and with the electronic permittivity in HSE06", "program": "dft", "known_error": "In our tests of r²SCAN on 200 measured infrared and Raman lines of 41 crystals, half of the frequencies were within 1.6% and nine in ten within 7%, soft ones worst, but no intensity was compared with a measurement; none of those tests was on a magnet."}, "notes": ["By symmetry, the optical modes are 2Ag + 2B1g + B2g + B3g, seen in Raman spectra alone; and 3B1u + 3B2u + 3B3u, seen in infrared spectra alone.", "The lines are at their harmonic, transverse frequencies. Stability away from Γ wasn't calculated. Intensities are areas, averaged over directions and for a mole of the formula as it's written. A relative one has the largest as 100, and is null where symmetry forbids the line. Brackets give the direction of the field that is absorbed. Only the main shares of the kinetic energy are given. A line with no motion named may still stretch bonds.", "The values leave out spin–orbit coupling.", "The remaining notes are on the crystal's structure and ground state.", "The gap in r²SCAN+U may be too narrow, but a U on Mo or W can also open a gap in a crystal that is really a metal.", "The magnetic orders were compared without spin–orbit coupling, which is strong on W, and can change which is lowest.", "r²SCAN+U can choose the wrong magnetic order, or give one to a crystal that really has none.", "A U can give moments to a compound with one d electron that really has none, as it does the metal SrVO₃, and VO₂, whose ions really pair."], "caution": "Some of these results are doubtful; see the notes after them.", "structure": {"cell": {"a": 6.546, "b": 6.709, "c": 3.197}, "sites": [["Sc", "2a", 0, 0, 0], ["W", "2c", 0.5, 0, 0.5], ["O", "4h", 0.2096, 0, 0.5], ["O", "4i", 0, 0.3135, 0]], "relaxed_in": "r²SCAN+U (U = 3 eV on W)", "starting_structure": "a calculated one, made by putting other elements into a structure from the Materials Project or the Crystallography Open Database and relaxing it with the learned potential PET-OMat"}, "values": {"infrared_active_lines": 9, "strongest_line_cm-1": 316, "its_intensity_km_per_mol": 2647, "total_intensity_km_per_mol": 9150, "highest_polar_longitudinal_frequency_cm-1": 868, "lines": [{"frequency_cm-1": 115, "symmetry": "B1u (∥ c)", "relative_intensity": 8, "raman_active": false, "kinetic_energy": "Sc 44%, W 33%, O 23%"}, {"frequency_cm-1": 136, "symmetry": "B1g", "relative_intensity": null, "raman_active": true, "kinetic_energy": "O 100%"}, {"frequency_cm-1": 178, "symmetry": "B3u (∥ a)", "relative_intensity": 78, "raman_active": false, "kinetic_energy": "O 68%, Sc 29%"}, {"frequency_cm-1": 253, "symmetry": "B2u (∥ b)", "relative_intensity": 21, "raman_active": false, "kinetic_energy": "O 85%"}, {"frequency_cm-1": 294, "symmetry": "B2u (∥ b)", "relative_intensity": 14, "raman_active": false, "kinetic_energy": "Sc 81%, W 18%"}, {"frequency_cm-1": 316, "symmetry": "B1u (∥ c)", "relative_intensity": 100, "raman_active": false, "kinetic_energy": "O 60%, Sc 37%"}, {"frequency_cm-1": 349, "symmetry": "B3u (∥ a)", "relative_intensity": 0, "raman_active": false, "kinetic_energy": "Sc 56%, W 29%, O 15%"}, {"frequency_cm-1": 398, "symmetry": "B1g", "relative_intensity": null, "raman_active": true, "kinetic_energy": "O 100%"}, {"frequency_cm-1": 438, "symmetry": "B2g", "relative_intensity": null, "raman_active": true, "kinetic_energy": "O 100%"}, {"frequency_cm-1": 483, "symmetry": "B1u (∥ c)", "relative_intensity": 5, "raman_active": false, "kinetic_energy": "O 95%", "motion": "stretches W–O"}, {"frequency_cm-1": 510, "symmetry": "B2u (∥ b)", "relative_intensity": 39, "raman_active": false, "kinetic_energy": "O 92%", "motion": "stretches W–O"}, {"frequency_cm-1": 510, "symmetry": "B3u (∥ a)", "relative_intensity": 81, "raman_active": false, "kinetic_energy": "O 95%", "motion": "stretches W–O"}, {"frequency_cm-1": 540, "symmetry": "B3g", "relative_intensity": null, "raman_active": true, "kinetic_energy": "O 100%", "motion": "stretches W–O"}, {"frequency_cm-1": 617, "symmetry": "Ag", "relative_intensity": null, "raman_active": true, "kinetic_energy": "O 100%", "motion": "stretches W–O"}, {"frequency_cm-1": 836, "symmetry": "Ag", "relative_intensity": null, "raman_active": true, "kinetic_energy": "O 100%", "motion": "stretches W–O"}]}, "ground_state": {"method": "r²SCAN+U", "program": "dft", "energy_above_hull_meV_per_atom": 0, "magnetic_order": "antiferromagnetic"}, "notes_on_the_results": {"notes": ["The field's k-mesh was a little too coarse. So HSE06's response is corrected by half of the change that PBEsol+U shows from that mesh to a converged one, since HSE06's electronic permittivity changed by about that share in our tests. Uncorrected, the mean electronic permittivity is 4.80. In our tests HSE06's electronic permittivity was 5% below the measured one in MnO, and 7 to 25% below PBEsol+U's in four oxides.", "The second strongest line, at 510 cm⁻¹, is 81% as strong as the strongest, so a small error could make them change places.", "The Born charges, as means over directions and each element's atoms, are 4.63 for Sc, 6.53 for W and −2.79 for O.", "The remaining notes are on the crystal's structure and ground state.", "A U works against bonds between atoms of Mo or W, and favours moments in their place: in our tests with r²SCAN, it removed the pairs of MoO₂'s measured structure, and took the real La₂Mo₂O₇ from 9 to 67 meV per atom above the hull. Here such atoms have moments and lie near enough to bond, so those moments, the structure and any gap may be false, and the crystal may seem more stable than it is."]}, "run_times": {"this_property": ["r²SCAN+U finite-difference Γ-point phonons with their ground state (24 atoms, 56 k-points, spin-polarised): 16 min on 16 vCPUs (Intel Xeon).", "r²SCAN+U single point with Berry-phase polarisation, 17 runs (24 atoms, 135 k-points, spin-polarised): 52 s to 2.6 min each on 16 vCPUs, summing to 27 min.", "HSE06 single point (24 atoms, 16 k-points, spin-polarised): 98 s on 16 vCPUs (AMD EPYC).", "HSE06 DFPT permittivity and Born charges with their ground state (24 atoms, 16 k-points, spin-polarised): 11 min on 32 vCPUs (AMD EPYC).", "PBEsol+U single point, 4 runs (24 atoms, spin-polarised): from 17 s (16 k-points, light settings) to 25 s (36 k-points) on 4 vCPUs, summing to 85 s.", "PBEsol+U single point (24 atoms, 128 k-points, spin-polarised): 8 s on 16 vCPUs (AMD EPYC).", "PBEsol+U search for the lowest filling of the orbitals, 2 runs (24 atoms, 18 k-points, spin-polarised, light settings): 16 to 52 s each on 4 vCPUs (Intel Xeon).", "PBEsol+U single point with band energies, 5 runs (24 atoms, 128 k-points, spin-polarised): from 8 s (bands at 10 k-points) to 14 s (bands at 66 k-points) on 16 vCPUs (AMD EPYC), summing to 52 s.", "PBEsol+U DFPT permittivity and Born charges with their ground state, 2 runs (24 atoms, spin-polarised): 45 s (16 k-points) and 3.3 min (56 k-points, 448-point k-mesh for the field's response in a reduced basis) on 16 vCPUs (AMD EPYC).", "Together these used 19 vCPU-hours."]}}